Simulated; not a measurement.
{"formula": "YNiGe3", "space_group": "Cmmm", "property": "sound speeds, the Debye temperature, and rough estimates of the thermal conductivity", "method": {"name": "Christoffel's equation for sound, starting from the crystal as relaxed in vdW-DF2", "program": "VASP 6.6.1", "in_general": "The elastic constants, from strained cells in the ground state's own method, give the speeds and the Debye temperature. Cahill's model gives the conductivity of a glass, and Slack's formula a rough one for the crystal, with no scattering calculated and the anharmonicity guessed from Poisson's ratio. In our test on 51 measured crystals, with r²SCAN's elastic constants, Slack's was typically off by a factor of 2.6, either way. The ground state's own program gives the stresses. Our own scripts fit the elastic constants to them, and apply the published formulas."}, "structure": {"cell": {"a": 4.292, "b": 22.183, "c": 4.247}, "sites": [["Y", "4i", 0, 0.1697, 0], ["Ni", "4j", 0, 0.3889, 0.5], ["Ge", "4i", 0, 0.4417, 0], ["Ge", "4j", 0, 0.0587, 0.5], ["Ge", "4j", 0, 0.2829, 0.5]], "relaxed_in": "vdW-DF2", "starting_structure": "a calculated one from the Materials Project"}, "values": {"longitudinal_sound_speed_of_a_polycrystal_in_km/s": null, "shear_sound_speed_of_a_polycrystal_in_km/s": null, "Debye_mean_of_the_sound_speeds_in_km/s": null, "highest_sound_speed_in_any_direction_in_km/s": null, "lowest_sound_speed_in_any_direction_in_km/s": null, "acoustic_impedance_of_a_polycrystal_in_MRayl": null, "Debye_temperature_from_the_elastic_constants_in_K": null, "least_lattice_thermal_conductivity_at_300_K_by_Cahill's_model_in_W/(m_K)": null, "lattice_thermal_conductivity_at_300_K_by_Slack's_formula_in_W/(m_K)": null}, "notes_on_the_results": {"notes": ["Sound, from the elastic constants by VASP's vdW-DF2: not settled, since a strained cell's calculation failed."]}, "run_times": {"this_calculation": ["The learned potential PET-OMat, finite-difference Hessian to precondition DFT's relaxation, 2 runs (10 atoms): 7 s each on 4 vCPUs (AMD EPYC).", "VASP, vdW-DF2 relaxation in a fixed cell for the elastic constants (10 atoms, 14×14×14 k-mesh, 4 steps): 4.4 h on 16 vCPUs (AMD EPYC).", "VASP, vdW-DF2 relaxation in a fixed cell for the elastic constants, unfinished (10 atoms, 14×14×14 k-mesh): 6.0 h on 16 vCPUs (AMD EPYC).", "Together these used 167 vCPU-hours."]}}